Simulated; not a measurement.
{"formula": "LiBa3Tc2O9", "space_group": "P-3m1", "property": "Bader charges", "method": {"name": "r²SCAN, with Bader's analysis of the density", "program": "our DFT code", "known_error": "In our tests on over 100 crystals, our DFT code's and VASP's mean charges of an element differed by 0.01 e in the median, and by about 0.3 e at most, in perchlorates, where our DFT code's match a calculation with all the electrons."}, "notes": ["Sites are numbered by element in the order of the structure's list, and are given only where an element's atoms differ by 0.05 e or more.", "A Bader charge is not an oxidation state: in a salt it's usually smaller, and in an alloy it also counts how the atoms share the space.", "Our own script averages the atoms' charges, and gives any maximum of the density on a bond between two like atoms of a non-metal or metalloid to those atoms.", "Electrons between the atoms, as in an electride, count as an atom's unless the density has a maximum there.", "The remaining notes are on the crystal's structure and ground state.", "Without a U, r²SCAN can turn an insulating oxide or halide with moments into a metal.", "r²SCAN can give a metal moments that are too large, or that the real one lacks, and can choose the wrong order."], "caution": "The crystal's structure or ground state is in some doubt; see the notes after the results.", "values": {"mean_charges_e": {"Li": 0.92, "Ba": 1.61, "Tc": 2.36, "O": -1.16}, "charges_of_unlike_sites_e": {"O1": -1.2, "O2": -1.14}, "mean_basin_volumes_Å3": {"Li": 3.2, "Ba": 21.1, "Tc": 9.2, "O": 12.6}}, "structure": {"cell": {"a": 5.704, "c": 7.028}, "sites": [["Li", "1a", 0, 0, 0], ["Ba", "1b", 0, 0, 0.5], ["Ba", "2d", "1/3", "2/3", 0.159], ["Tc", "2d", "1/3", "2/3", 0.6702], ["O", "3f", 0.5, 0, 0.5], ["O", "6i", 0.1764, 0.8236, 0.8171]], "relaxed_in": "r²SCAN", "starting_structure": "a calculated one from the Alexandria database"}, "ground_state": {"method": "r²SCAN", "program": "our DFT code", "energy_above_hull_meV_per_atom": 0, "magnetic_order": "antiferromagnetic", "kind_of_order_is_decided_in_this_method": false}, "notes_on_the_results": {"notes": ["The remaining notes are on the crystal's structure and ground state.", "The magnetic order is undecided, since the states that were compared may fill their orbitals differently.", "In its magnetic order, a distortion strains the crystal by up to 0.6% and shifts atoms by up to 0.01 Å, which is averaged out in the structure that is given."]}, "run_times": {"this_property": ["Our DFT code, r²SCAN single point with Bader charges (30 atoms, 288 k-points, spin-polarised): 3.0 min on 16 vCPUs (Intel Xeon)."]}}